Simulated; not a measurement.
{"formula": "Sc2Pd3Ge2", "space_group": "C2/m", "property": "electric field gradients and quadrupole couplings", "method": {"name": "r²SCAN", "program": "our DFT code", "known_error": "In our tests on 74 crystals, 83 quadrupole couplings of various elements lay typically 10% from the measured ones, and within 25% four times in five, though small ones can be far off."}, "notes": ["The gradients are for atoms at rest. Vzz is the tensor's principal value of largest size. A coupling is the size of eQVzz/h, for the isotope's tabulated quadrupole moment Q (Stone, IAEA, INDC(NDS)-0833, 2021). A site's number counts its element's sites in the structure's order."], "caution": "Some of these results are doubtful; see the notes after them.", "structure": {"cell": {"a": 9.786, "b": 4.026, "c": 6.11, "beta": 99.41}, "sites": [["Sc", "4i", 0.3843, 0, 0.6964], ["Pd", "2a", 0, 0, 0], ["Pd", "4i", 0.3095, 0, 0.1378], ["Ge", "4i", 0.1027, 0, 0.6472]], "relaxed_in": "r²SCAN", "starting_structure": "a calculated one from the Alexandria database"}, "values": {"sites": {"Sc": {"Vzz_1e21_V_per_m2": -1.37, "asymmetry": 0.09, "Vzz_axis": "along its bonds to Ge and Pd", "isotope": "45Sc", "quadrupole_coupling_size_MHz": 7.31, "highest_NQR_line_MHz": 1.57}, "Pd1": {"Vzz_1e21_V_per_m2": -9.26, "asymmetry": 0.08, "isotope": "105Pd", "quadrupole_coupling_size_MHz": 148, "highest_NQR_line_MHz": 44.3}, "Pd2": {"Vzz_1e21_V_per_m2": 2.91, "asymmetry": 0.45, "isotope": "105Pd", "quadrupole_coupling_size_MHz": 46.5, "highest_NQR_line_MHz": 13.4}, "Ge": {"Vzz_1e21_V_per_m2": 8.09, "asymmetry": 0.33, "isotope": "73Ge", "quadrupole_coupling_size_MHz": 38.3, "highest_NQR_line_MHz": 6.33}}}, "ground_state": {"method": "r²SCAN", "program": "our DFT code", "energy_above_hull_meV_per_atom": 89, "magnetic_order": "none"}, "notes_on_the_results": {"notes": ["The gradient at Pd1 and Pd2 is what is left of large parts that cancel. In our repeats of gradients over 0.3 × 10²¹ V/m² that passed our other checks, our DFT code's and VASP's sizes differed by over a quarter at 3 of 36 sites of Pd and 12 of 55 of Pt.", "At Pd1, Pd2 and Ge, a coarser mesh of k-points may change the gradient by up to a quarter, or by 0.04 × 10²¹ V/m² where it is small."]}, "run_times": {"this_property": ["Our DFT code, r²SCAN single point with electric field gradients, 2 runs (7 atoms): 29 s (1,728 k-points) and 38 s (3,600 k-points) on 16 vCPUs (Intel Xeon)."]}}